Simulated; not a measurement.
{"formula": "AgIn2AsTe2", "space_group": "I-4m2", "property": "relaxed structure and formation energy", "method": {"name": "r²SCAN+rVV10", "program": "dft", "known_error": "On compounds with a large volume per atom in our tests, it missed measured formation enthalpies by 0.06 eV per atom and volumes by 1.7% on average. Its competing phases and elements may have used any of our builds. Put on one zero, their energies agreed within 0.13 meV per atom in nine of ten, but about one magnetic run in fifty ended in another state."}, "notes": ["A learned potential took the relaxation's first steps, and DFT finished it. No distortion of lower symmetry was looked for, except any that an order of spins or orbitals brings, so the crystal may be unstable against one.", "The hull is built from a list of measured and predicted phases of these elements, in the same method. Most of those were relaxed by a learned potential and then loosely by DFT, which in a few left the potential's cell as it was.", "In our tests the cohesive energies of 22 transition metals missed by 0.4 eV per atom on average, and a compound carries its elements' errors in proportion.", "The formation energy is relative to fcc Ag, fcc In, grey As and trigonal Te.", "Our list of phases has no other structure of this formula, so none was compared.", "r²SCAN+rVV10 puts Cu's and Ag's filled d levels too high, so such a compound's gap is typically 0.6 to 1.1 eV too narrow, and can close.", "With spin–orbit coupling a gap in r²SCAN+rVV10 is usually too narrow, so it needn't be nearer the real one than the gap without."], "caution": "Some of these results are doubtful; see the notes after them.", "values": {"formation_energy_eV_per_atom": -0.325, "energy_above_hull_meV_per_atom": 12, "cohesive_energy_eV_per_atom": 3.08, "band_gap_eV": 0.12, "gap_is_direct": true, "least_direct_gap_eV": 0.12, "density_g_per_cm3": 5.85, "volume_Å3_per_atom": 31.56, "magnetic_order": "none", "formation_energy_with_spin_orbit_eV_per_atom": -0.322, "band_gap_with_spin_orbit_eV": 0.0, "states_at_fermi_level_with_spin_orbit_per_eV_per_atom": 0.006, "dimensions_of_bonding": 3, "is_polar": false, "nearest_neighbours_Å": {"In–As": 2.66, "Ag–Te": 2.76}, "neighbours": {"Ag": "4 Te at 2.76 Å [AgTe₄ tetrahedron]", "In": "2 As at 2.66 Å and 2 Te at 2.80 Å [InAs₂Te₂ tetrahedron, angles 104 to 113°]", "As": "4 In at 2.66 Å", "Te": "2 Ag at 2.76 Å and 2 In at 2.80 Å"}, "lowest_mixture_of_other_formulas": [{"formula": "AgInTe2", "space_group": "I-42d", "share_of_atoms": 0.667, "formation_energy_eV_per_atom": -0.325, "structure_is_from": "the Materials Project"}, {"formula": "InAs", "space_group": "F-43m", "share_of_atoms": 0.333, "formation_energy_eV_per_atom": -0.36, "structure_is_from": "the Materials Project"}], "energy_above_that_mixture_meV_per_atom": 12}, "structure": {"cell": {"a": 4.424, "c": 19.355}, "sites": [["Ag", "2a", 0, 0, 0], ["In", "4e", 0, 0, 0.326], ["As", "2c", 0, 0.5, 0.25], ["Te", "4f", 0, 0.5, 0.585]], "relaxed_in": "r²SCAN+rVV10", "before_relaxation": {"source": "a calculated one, made by putting other elements into a structure from the Materials Project or the Crystallography Open Database and relaxing it with the learned potential PET-OMat", "space_group": "I-4m2", "cell": {"a": 4.511, "c": 19.536}, "sites": [["Ag", "2a", 0, 0, 0], ["In", "4e", 0, 0, 0.3261], ["As", "2c", 0, 0.5, 0.25], ["Te", "4f", 0, 0.5, 0.5844]]}}, "notes_on_the_results": {"notes": ["The values with spin–orbit coupling rest on a further run, with no atom moved. All the others leave it out. The states at the Fermi level that it has with the coupling are averaged over about 0.1 eV, and the mesh of k-points doesn't resolve so few.", "With a gap as narrow as this crystal's, r²SCAN+rVV10 can put the wrong valley lowest, as it does in Ge.", "Through its 4 Te, Ag shares corners with 4 Ag (Ag–Te–Ag 107°) and 8 In. Through its 2 As and 2 Te, In shares corners with 4 Ag and 8 In (In–As/Te–In 104 to 113°).", "No moments survive from a start with parallel spins.", "The band gap is direct, at Γ.", "With spin–orbit coupling any gap is at most 0.05 eV."]}, "run_times": {"relaxation_and_ground_state": ["r²SCAN+rVV10 single point, 6 runs (6 atoms): from 4 s (64 k-points, light settings) to 19 s (243 k-points) on 4 vCPUs, summing to 60 s.", "r²SCAN+rVV10 relaxation (6 atoms, 243 k-points, 7 steps): 12 s on 16 vCPUs (Intel Xeon).", "r²SCAN+rVV10 single point with band energies, 4 runs (6 atoms, 147 k-points): from 7 s (bands at 14 k-points) to 21 s (bands at 10 k-points) on 4 vCPUs, summing to 53 s.", "r²SCAN+rVV10+SOC single point with band energies (6 atoms, 64 k-points, bands at 9 k-points): 15 s on 4 vCPUs (Intel Xeon 6975P-C).", "r²SCAN+rVV10+SOC single point with density of states (6 atoms, 147 k-points, 1,176-point k-mesh for the density of states): 2.3 min on 4 vCPUs (Intel Xeon 6975P-C).", "Together these used 21 vCPU-minutes."]}}